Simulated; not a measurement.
{"formula": "Tl2UTe3", "space_group": "C2/m", "property": "magnetic ground state among collinear orders", "method": {"name": "r²SCAN+rVV10", "program": "dft", "known_error": "On compounds of Ce, Yb and the actinides in our tests, it told rightly whether a magnet has a net moment or is an antiferromagnet in 29 of 41, and gave moments to 30 of 43 that have no magnetic order. Its competing phases and elements may have used any of our builds. Put on one zero, their energies agreed within 0.13 meV per atom in nine of ten, but about one magnetic run in fifty ended in another state."}, "notes": ["The moments are spins alone, and a site's is that within a sphere whose radius is about 0.4 of its atom's shortest bond.", "A label such as Te1 counts that element's sites, in the structure's order.", "The values with spin–orbit coupling rest on a further run, with no atom moved and the spins started along c. All the others leave it out. A small change in an actinide's spin doesn't show that the coupling matters little.", "A partly filled 5f shell has several states in r²SCAN, and a calculation can end in one that is up to 0.1 eV per atom above the lowest, with another gap and another ranking of the magnetic orders. In our tests, r²SCAN's volumes for metals with moments on uranium ran from 4% too small to 7% too large.", "The moments on uranium are the spins alone, without the orbital moment, which opposes the spin and is usually as large or larger. The real moments on uranium, and their order, may be quite different, and in many such metals they vanish.", "DFT can miss strong correlation in the 5f bands of uranium, so the real states at the Fermi level may be quite different.", "The ground state's band edges weren't searched for again with spin–orbit coupling, so its gap with that may be too wide. The ground state's two gaps alone don't show whether spin–orbit coupling has inverted the bands.", "r²SCAN+rVV10 can give a metal moments that are too large, or that the real one lacks, and can choose the wrong order."], "caution": "Some of these results are doubtful; see the notes after them.", "structure": {"cell": {"a": 7.949, "b": 13.481, "c": 8.364, "beta": 107.54}, "sites": [["Tl", "2a", 0, 0, 0], ["Tl", "2d", 0, 0.5, 0.5], ["Tl", "4g", 0, 0.3474, 0], ["U", "4h", 0, 0.1697, 0.5], ["Te", "4i", 0.2075, 0, 0.7107], ["Te", "8j", 0.2404, 0.182, 0.2719]], "relaxed_in": "r²SCAN+rVV10", "starting_structure": "a calculated one from the Alexandria database"}, "values": {"magnetic_order": "antiferromagnetic", "kind_of_order_is_decided_in_this_method": false, "net_moment_μB_per_formula_unit": 0.0, "site_moments_μB": {"U": [2.25, -2.25], "Te1": [0.1, -0.1], "Te2": [0.09, -0.09]}, "with_spin_orbit": {"sizes_of_spin_moments_μB": {"U": 2.09}}, "without_it_on_the_same_k_points": {"sizes_of_spin_moments_μB": {"U": 2.16}}, "list_of_orders": [{"order": "the ground state's order (spins opposed in none of the U–U pairs at 4.48 Å, none at 4.55 Å and all at 8.46 Å)", "energy_meV_per_magnetic_atom": -4.2}, {"order": "spins opposed in none of the U–U pairs at 4.48 Å, none at 4.55 Å and half at 8.46 Å", "energy_meV_per_magnetic_atom": -3.3}, {"order": "parallel spins", "energy_meV_per_magnetic_atom": 0}, {"order": "spins opposed in half of the U–U pairs at 4.48 Å, all at 4.55 Å and none at 8.46 Å", "energy_meV_per_magnetic_atom": 57}, {"order": "spins opposed in all of the U–U pairs at 4.48 Å, all at 4.55 Å and none at 8.46 Å", "energy_meV_per_magnetic_atom": 65}]}, "ground_state": {"method": "r²SCAN+rVV10", "program": "dft", "energy_above_hull_meV_per_atom": 0}, "notes_on_the_results": {"notes": ["By their coarse meshes of k-points, the list's energies can be several meV off.", "The magnetic order is undecided, since the lowest states are too close to rank with confidence. One of them has a net moment of 2.0 μB per formula unit, and the values are for another. Spins are parallel out to 7.95 Å, and opposed in all of the U–U pairs at 8.36 Å and in all at 8.39 Å. The spins form alternating (001) layers, 8.0 Å apart.", "This is the lowest state found from 14 collinear starts. The list's distances and energies, per U, are from rougher runs with fewer k-points, on the structure relaxed from parallel spins. With the two compared states relaxed and with the full k-points, this state lies 3.7 meV per U below parallel spins. The list leaves out further states, from +57 up.", "The ground state's bands, in r²SCAN+rVV10, touch or overlap only slightly, and that functional can close a real gap."]}}